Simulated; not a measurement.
{"formula": "Pd3CuZn12", "space_group": "P4/mmm", "property": "optical response and colour of a metal", "method": {"name": "r²SCAN", "program": "dft", "known_error": "In our tests on 21 metals, its reflectance near 633 nm missed the measured one by 4 percentage points in the median, but by 19 to 28 in copper, TiN and AuAl₂, and in an earlier test by 38 in VN."}, "notes": ["The spectrum is that of independent particles, without local fields or spin–orbit coupling. The free electrons' damping isn't calculated, but taken as 0.1 eV. The transitions between bands are smeared by 0.1 eV, and their lifetimes, which would smooth peaks and dips, are left out.", "A reflectance is a flat surface's at normal incidence, and the colour is that of its mirror reflection in daylight. They and ε are means over polarisations. The film is free-standing and has that mean ε, and the sunlight is AM1.5G. The sphere is far smaller than the wavelength, and a value for a range is a mean over photon energy.", "The lowest plasmon is taken as the first energy at which ε₁ rises through zero with an ε₂ under 2, or under 5 if that zero is sharp. The strongest peak of energy loss can lie far higher. Over 8 eV ε₁ often grazes zero, so the plasmon can be many eV wide, and another zero could have counted. Its energy hasn't been tested against measurement."], "structure": {"cell": {"a": 3.792, "c": 15.227}, "sites": [["Pd", "1a", 0, 0, 0], ["Pd", "2g", 0, 0, 0.2534], ["Cu", "1b", 0, 0, 0.5], ["Zn", "1c", 0.5, 0.5, 0], ["Zn", "1d", 0.5, 0.5, 0.5], ["Zn", "2h", 0.5, 0.5, 0.252], ["Zn", "4i", 0, 0.5, 0.1264], ["Zn", "4i", 0, 0.5, 0.3798]], "relaxed_in": "r²SCAN", "starting_structure": "a calculated one from the Alexandria database"}, "values": {"unscreened_plasma_energy_of_free_electrons_eV": 8.1, "least_unscreened_plasma_energy_over_polarisations_eV": 7.71, "polarisation_of_plasmon_and_onset": "none, as they are those of the mean ε", "lowest_plasmon_eV": 13.46, "interband_onset_eV": null, "reflectance_percent": {"450 nm": 61, "550 nm": 67, "633 nm": 69, "650 nm": 70}, "permittivity_at_633_nm": {"ε1": -12, "ε2": 13}, "interband_ε2": {"0.5 eV": 72, "0.75 eV": 28, "1 eV": 12, "1.25 eV": 6.1, "1.5 eV": 4.8, "2 eV": 12, "3 eV": 8.8, "5 eV": 6.6}, "plasmonic_quality_−ε1/ε2_at_633_nm": 0.91, "colour_CIELAB": {"L*": 85, "a*": 0, "b*": 5, "C*": 5}, "sunlight_absorbed_by_an_opaque_piece_percent": 21, "daylight_through_a_10_nm_film_percent": 30, "width_of_hyperbolic_range_eV": 0.0, "absorption_of_a_small_sphere_in_water_um2_per_um3": {"400 to 700 nm": 20, "700 to 1350 nm": 2.2}, "mean_interband_ε2_from_800_to_2500_nm": 19}, "ground_state": {"method": "r²SCAN", "program": "dft", "energy_above_hull_meV_per_atom": 27, "magnetic_order": "none"}, "notes_on_the_results": {"notes": ["The free electrons' plasma energy is 8.10 eV (8.3 across c and 7.7 along c). With the transitions between bands, the lowest plasmon lies at 13.46 eV, where the mean ε₁ rises through zero and ε₂, with the free electrons' part, is 1.2.", "Up to 8 eV, the mean ε₂ of the transitions between bands has a local peak of 12 at 2.0 eV. It is already over 1 at 0.3 eV, the lowest energy that is looked at, so no onset is given. A clear window, in which it stays under 1 just above the plasmon, is looked for only where the plasmon lies under 5 eV.", "The absorption of a small sphere of it in water has no strong, clear peak between 0.5 and 5 eV, but rises to 80 μm² per μm³ by 5 eV. The sphere's plasmon needs ε₁ near −3.5 and a small ε₂."]}, "run_times": {"this_property": ["r²SCAN single point with independent-particle optics (16 atoms, 256 k-points, 128-point k-mesh for the optics, 196 bands, k·p interpolation between the k-points): 2.6 min on 4 vCPUs (AMD EPYC)."]}}